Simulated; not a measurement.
{"formula": "Rb3Y2PaS6", "space_group": "C2/m", "property": "band gap", "method": {"name": "HSE06, without phonons or spin–orbit coupling", "program": "dft", "known_error": "In our tests HSE06 left no gap in two magnets that are measured to have one of about 1 eV or more."}, "notes": ["The calculation keeps the crystal's symmetry, so it could miss a gap that needs orbitals or charges to order, or atoms to pair.", "The remaining notes are on the crystal's structure and ground state.", "Few compounds of Pa have been made, so a missing competing phase is likelier than usual.", "A partly filled 5f shell has several states in r²SCAN, and a calculation can end in one that is up to 0.1 eV per atom above the lowest, with another gap and another ranking of the magnetic orders.", "r²SCAN puts the filled 5f levels of protactinium too high and the empty ones too low, which can close a gap.", "r²SCAN+rVV10 can give a metal moments that are too large, or that the real one lacks, and can choose the wrong order."], "caution": "The crystal's structure or ground state is in some doubt; see the notes after the results.", "values": {"band_gap_eV": 0.0}, "structure": {"cell": {"a": 7.013, "b": 12.146, "c": 7.979, "beta": 107.04}, "sites": [["Rb", "2a", 0, 0, 0], ["Rb", "4g", 0, 0.3326, 0], ["Y", "4h", 0, 0.1665, 0.5], ["Pa", "2d", 0, 0.5, 0.5], ["S", "4i", 0.2325, 0, 0.6968], ["S", "8j", 0.2321, 0.3334, 0.6964]], "relaxed_in": "r²SCAN+rVV10", "starting_structure": "a calculated one from the Alexandria database"}, "ground_state": {"method": "r²SCAN+rVV10", "program": "dft", "energy_above_hull_meV_per_atom": 35, "band_gap_eV": 0.0, "band_gap_with_spin_orbit_eV": 0.0, "magnetic_order": "antiferromagnetic"}, "notes_on_the_results": {"notes": ["The remaining notes are on the crystal's structure and ground state.", "The ground state's moments on protactinium are the spins alone, without the orbital moments that spin–orbit coupling brings. The real moments on protactinium, and their order, may be quite different, or they may vanish."]}, "run_times": {"this_property": ["HSE06 single point with band energies, 2 runs (24 atoms, 24 k-points, bands at 8 k-points, spin-polarised): 26 to 27 min each on 32 vCPUs (Intel Xeon).", "PBEsol+U single point, 3 runs (24 atoms, 4 k-points, spin-polarised): 23 s to 3.6 min each on 4 vCPUs (Intel Xeon), summing to 4.5 min.", "PBEsol+U search for the lowest filling of the orbitals (24 atoms, 4 k-points, spin-polarised, light settings): 67 s on 4 vCPUs (Intel Xeon).", "Together these used 29 vCPU-hours."]}}